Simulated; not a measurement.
{"formula": "InCrF4", "space_group": "C2/m", "property": "phonon spectrum", "method": {"name": "harmonic phonons by finite displacements in r²SCAN+U+rVV10", "program": "The DFT code for the forces and phonopy 4.13 for the interpolation, with our own scripts for the force constants and sums", "known_error": "In our tests of r²SCAN on magnetic insulators, mostly with a U, the highest optical frequency at Γ, without any longitudinal shift, was typically 1% from the measured one and at worst 35% (17 crystals), and the entropy, which lacks the spins' part, up to 22% too low (4)."}, "notes": ["The force constants are from frozen waves at 6 distinct wavevectors, on a superlattice that is at least 10 Å across.", "The LO–TO splitting is from Born charges and ε∞ found by perturbation theory with PBEsol+U, on the crystal as relaxed in PBEsol+U, with a U of 2.8 eV on Cr, so the longitudinal modes and the highest frequency are less sure than the rest.", "The optical frequencies at Γ are without the shift of the longitudinal modes.", "The sums over the modes are given whether or not the crystal survives to each temperature, and leave out anharmonicity, thermal expansion and the spins' part.", "An instability between the calculated wavevectors could be missed, as could a weak one to a uniform strain.", "The Debye temperature is that of a Debye spectrum with the same mean frequency, and can lie far from the usual one, which rests on the sound waves.", "Wavevectors q are in the reciprocal axes of the conventional cell.", "The remaining notes are on the crystal's structure and ground state.", "In our tests on five chlorides and bromides, the gap in r²SCAN with a U was up to 1.5 eV too narrow. We have tested no fluoride, whose gap may be several eV too narrow.", "r²SCAN+U+rVV10 can choose the wrong magnetic order, or give one to a crystal that really has none."], "caution": "Some of these results are doubtful; see the notes after them.", "structure": {"cell": {"a": 12.94, "b": 5.898, "c": 5.102, "beta": 99.91}, "sites": [["In", "4i", 0.2332, 0, 0.7016], ["Cr", "4g", 0, 0.2503, 0], ["F", "4i", 0.021, 0, 0.2473], ["F", "4i", 0.4753, 0, 0.7527], ["F", "8j", 0.1446, 0.2507, 0.9801]], "relaxed_in": "r²SCAN+U+rVV10 (U = 1 eV on Cr)", "starting_structure": "a calculated one from the Alexandria database"}, "values": {"has_imaginary_modes": null, "highest_frequency_cm-1": 635, "optical_frequencies_at_gamma_cm-1": [52, 53, 78, 82, 83, 104, 105, 123, 131, 151, 172, 204, 222, 223, 225, 243, 251, 259, 295, 312, 378, 388, 412, 423, 426, 451, 479, 520, 522, 528, 534, 541, 569], "highest_longitudinal_frequency_at_gamma_cm-1": 626, "frequencies_at_zone_boundary_cm-1": {"q = (1, 0, 1/2)": [10, 33, 44, 52, 75, 79, 84, 92, 117, 123, 134, 141, 168, 171, 178, 219, 225, 233, 238, 254, 286, 299, 321, 373, 413, 414, 428, 439, 449, 453, 509, 513, 526, 551, 555, 575], "q = (0, 0, 1/2)": [11, 27, 45, 56, 59, 66, 86, 98, 109, 115, 126, 145, 159, 174, 202, 226, 227, 241, 245, 253, 263, 302, 322, 371, 412, 414, 421, 428, 449, 461, 518, 523, 524, 530, 552, 587], "q = (1, 0, 0)": [29, 30, 34, 35, 66, 79, 89, 103, 108, 110, 130, 142, 165, 172, 176, 216, 230, 234, 242, 247, 263, 280, 320, 379, 387, 412, 426, 443, 451, 472, 509, 519, 529, 541, 572, 635], "q = (1/2, 1/2, 1/2)": [41, 42, 52, 60, 86, 86, 95, 101, 110, 116, 137, 137, 178, 181, 188, 192, 232, 237, 248, 251, 286, 288, 298, 302, 418, 418, 440, 440, 499, 500, 508, 511, 536, 537, 555, 557], "q = (1/2, 1/2, 0)": [45, 47, 52, 54, 79, 81, 89, 92, 104, 112, 138, 140, 184, 187, 191, 195, 234, 235, 250, 252, 290, 290, 301, 305, 412, 412, 441, 442, 483, 486, 510, 511, 536, 538, 577, 579]}, "dispersion_cm-1": {"(ζ, 0, 0)": {"ζ = 0": [0, 0, 0, 52, 53, 78, 82, 83, 105, 123, 130, 145, 151, 172, 204, 222, 224, 225, 243, 251, 259, 295, 312, 378, 388, 412, 423, 426, 451, 479, 520, 528, 534, 541, 569, 627], "ζ = 1/2*": [13, 15, 47, 47, 58, 69, 83, 99, 105, 116, 133, 141, 155, 175, 190, 219, 226, 228, 243, 254, 256, 289, 316, 378, 387, 412, 426, 432, 451, 476, 517, 523, 531, 541, 571, 631], "ζ = 1": [29, 30, 34, 35, 66, 79, 89, 103, 108, 110, 130, 142, 165, 172, 176, 216, 230, 234, 242, 247, 263, 280, 320, 379, 387, 412, 426, 443, 451, 472, 509, 519, 529, 541, 572, 635]}, "(0, ζ, 0)": {"ζ = 0": [0, 0, 0, 53, 70, 78, 82, 83, 104, 105, 123, 131, 157, 172, 204, 223, 225, 243, 248, 251, 259, 295, 312, 378, 388, 412, 423, 426, 479, 520, 522, 528, 534, 540, 541, 569], "ζ = 1/2*": [35, 39, 58, 63, 74, 83, 83, 95, 101, 118, 135, 140, 181, 185, 195, 196, 233, 237, 249, 252, 289, 290, 296, 311, 412, 413, 433, 454, 483, 486, 509, 516, 518, 549, 573, 582], "ζ = 1": [29, 30, 34, 35, 66, 79, 89, 103, 108, 110, 130, 142, 165, 172, 176, 216, 230, 234, 242, 247, 263, 280, 320, 379, 387, 412, 426, 443, 451, 472, 509, 519, 529, 541, 572, 635]}, "(0, 0, ζ)": {"ζ = 0": [0, 0, 0, 52, 53, 78, 83, 100, 105, 106, 123, 140, 151, 172, 204, 222, 225, 243, 243, 251, 259, 307, 314, 378, 388, 412, 423, 426, 451, 479, 520, 522, 528, 534, 566, 569], "ζ = 1/4*": [11, 11, 29, 53, 56, 74, 85, 102, 107, 108, 124, 143, 155, 174, 203, 224, 226, 240, 242, 256, 261, 304, 318, 373, 401, 413, 422, 427, 450, 468, 511, 519, 532, 538, 561, 577], "ζ = 1/2": [11, 27, 45, 56, 59, 66, 86, 98, 109, 115, 126, 145, 159, 174, 202, 226, 227, 241, 245, 253, 263, 302, 322, 371, 412, 414, 421, 428, 449, 461, 518, 523, 524, 530, 552, 587]}}, "density_of_states": {"bin_width_cm-1": 40, "percent_of_modes": [4, 11, 13, 7, 8, 8, 8, 6, 1, 1, 9, 5, 7, 8, 4, 0]}, "mean_frequency_cm-1": 273, "mean_frequency_by_element_cm-1": {"In": 72, "Cr": 336, "F": 307}, "debye_temperature_of_the_mean_frequency_K": 523, "widest_gap_cm-1": 8, "branch_groups": [{"branches": 24, "range_cm-1": [0, 379], "kinetic_energy_percent": {"F": 62, "In": 25, "Cr": 13}}, {"branches": 12, "range_cm-1": [387, 635], "kinetic_energy_percent": {"F": 77, "Cr": 23}}], "zero_point_energy_meV_per_atom": 50.7, "vibrational_free_energy_meV_per_atom": {"50 K": 50, "100 K": 46, "200 K": 31, "298 K": 7, "600 K": -106, "1000 K": -312}, "vibrational_entropy_J_per_K_mol_atoms": {"50 K": 3.9, "100 K": 9.7, "200 K": 19.6, "298 K": 27.4, "600 K": 43.2, "1000 K": 55.5}, "isochoric_heat_capacity_J_per_K_mol_atoms": {"50 K": 5.8, "100 K": 11.1, "200 K": 17.7, "298 K": 20.9, "600 K": 23.8, "1000 K": 24.5}, "isochoric_specific_heat_at_298_K_J_per_g_K": 0.516, "mean_on_site_force_constant_N_per_m": {"In": 45, "Cr": 457, "F": 132}, "rms_displacement_along_one_axis_at_298_K_Å": null, "rms_displacement_along_one_axis_at_0_K_Å": null, "rms_displacement_by_axis_at_298_K_Å": null}, "ground_state": {"method": "r²SCAN+U+rVV10", "program": "dft", "energy_above_hull_meV_per_atom": 49, "magnetic_order": "ferromagnetic", "kind_of_order_is_decided_in_this_method": false}, "notes_on_the_results": {"notes": ["No mode is imaginary at the wavevectors that were calculated. Between them the interpolation dips to 7i cm⁻¹ in a few modes, which is probably its own error. Calculated directly at q = (0, 0, 1/8), where it gave 6i, the lowest mode is 6 cm⁻¹.", "The mode of 10 cm⁻¹ at q = (1, 0, 1/2) is within the calculation's noise of zero, and so might be imaginary.", "The zone's boundary is listed only where a wave doubles the cell. The softest mode there has 58% of its kinetic energy on F and 41% on Cr, and moves the atoms mostly along b.", "The displacements are unsettled and may be far off, and the sums at 50 to 200 K are less sure than the rest, since they rest on the longest waves, which the interpolation makes too soft.", "The forces are those of its calculated ferromagnetic order at 0 K.", "The dispersion's lines are in the reciprocal axes of the conventional cell, and run from Γ up to the wave that doubles the primitive cell. A point with * is interpolated, which is least sure for the lowest branches, and can make a real mode imaginary. At ζ = 0 the longitudinal modes have their shift for that direction. Here the interpolation may well make the lowest modes too soft.", "The remaining notes are on the crystal's structure and ground state.", "The crystal's relaxation moved far from the starting structure.", "The crystal's relaxation began in space group P-1 with 12 atoms in the primitive cell, and ended within 0.03 Å of the higher symmetry of space group C2/m.", "Another structure of this formula, one from Alexandria in space group C2/c, lies 47 meV per atom below the crystal.", "The magnetic order is undecided, since the lowest states are too close to rank with confidence.", "The gap depends on the order: in r²SCAN+U+rVV10 and on the same k-points, another state, with opposed spins and no net moment, has a gap that is 0.18 eV wider."]}, "run_times": {"this_property": ["r²SCAN+U+rVV10 single point, 104 runs (spin-polarised): from 13 s (12 atoms, 128 k-points) to 8.8 min (96 atoms, 24 k-points) on 16 vCPUs, summing to 2.2 h.", "PBEsol+U single point (12 atoms, 48 k-points, spin-polarised): 23 s on 4 vCPUs (Intel Xeon).", "PBEsol+U relaxation, 2 runs (12 atoms, spin-polarised): 19 s (200 k-points, 2 steps) and 31 s (96 k-points, 9 steps) on 16 vCPUs (Intel Xeon).", "PBEsol+U single point with band energies, 2 runs (12 atoms, 200 k-points, spin-polarised): 16 s (bands at 22 k-points) and 21 s (bands at 190 k-points) on 16 vCPUs (Intel Xeon).", "PBEsol+U DFPT permittivity and Born charges with their ground state (12 atoms, 120 k-points, further k-points of its own for the field's response, spin-polarised): 84 s on 16 vCPUs (Intel Xeon).", "phonopy, phonon spectrum and thermal properties from given force constants (12 atoms): 6 s on 4 vCPUs (AMD EPYC).", "phonopy, phonon density of states from given force constants (12 atoms): 4 s on 4 vCPUs (AMD EPYC).", "phonopy, phonon dispersion from given force constants (12 atoms): 2 s on 4 vCPUs (AMD EPYC).", "Together these used 36 vCPU-hours."]}}